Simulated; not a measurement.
{"property": "binding of a point defect to a dislocation", "host": "Ge", "host_structure": "diamond-cubic", "dislocation": "90° Shockley partial", "burgers_vector": "1/6⟨112⟩, 2.32 Å long", "line": "⟨110⟩", "glide_plane": "{111}", "form": "glide set, with the single-period reconstruction, which in r²SCAN lies 0.05 eV/Å above the lowest form found", "defect": "Fe in place of Ge", "series": ["Substitutes for Ge, and its vacancy, at the 90° Shockley partial (single period) in Ge, by defect", "Fe in place of Ge at the dislocations of Ge, by dislocation", "Substitutional Fe at the 90° Shockley partial (single period) in diamond-cubic elements, by host"], "definition": "The defect's energy in the perfect crystal less that at its best place found at the core, each over the same cell without it, so that a positive value means attraction. The defect is defined by the atoms added and removed, and may take any shape. The main value has the Fermi level at the middle of each method's own gap, and on each side the charge that HSE06 makes stable there, among those found. The cores' own bands keep their filling.", "cell": "A periodic cell of 576 atoms, 16.1 Å long along the line, has two straight dislocations of opposite sign, joined by a ribbon of intrinsic stacking fault. Each lies 20 Å from the nearest other, and the cell was strained to cancel its mean stress, except along the line. One dislocation takes the defect.", "method": "Plane-wave PAW DFT in our DFT code, at 0 K, with no vibrations or spin–orbit coupling. Every run has a cutoff of 330 eV (the middle of its fade, and below the program's default for many elements), with our DFT code's larger frozen core for Ge, and Gaussian smearing of 0.01 eV. r²SCAN relaxed the structures, at its own lattice. The values in HSE06 and a dielectric-dependent r²SCAN hybrid (5.6% exact exchange, which is 1/ε∞ in r²SCAN) are single points on those. Each supercell's energy follows our DFT code's search for lower electronic states, magnetic ones included. The reference is a perfect supercell of 576 atoms with the same length along the line. Forces are under 0.02 eV/Å, at the k-point (¼, ¼, ¼). Charged cells have Kumagai and Oba's correction, with r²SCAN's static permittivity (a mean of 17.7), and the two cells are aligned by the potential at the atoms farthest from the cores. A charge counts only where our own test finds its carriers bound to the defect, and not spread through the cell or along a core. A carrier that only a hybrid's own relaxation would trap is missed.", "search": "At the core the learned potential PET-OMat made 66 relaxations, from unlike sites and from random leaps. At each charge of the main search another learned potential relaxed 46 starts. DFT relaxed 17 structures: the lowest of those and some sites picked for their strain or bonding, and at other charges its own lowest and some with a bond opened. The perfect crystal was searched likewise, with 5 in DFT.", "known_errors": "This kind of calculation missed its small check against measurements. In Si, r²SCAN binds neutral O 44% and neutral B 90% more strongly than measured, and neutral Au 53% more weakly, though measurements average over sites. A weaker check of sites, mostly against images of nitride alloys, passed with 9 of 10: in eight cases in GaN, AlN and diamond (four from one experiment) r²SCAN puts the solute on the observed side of the core, as its size alone would, and in GaN it picks the dislocation that gathers more Al, but not the one that gathers more Mg. Binding energies in other hosts, and the charge levels, are unchecked. In 15 repeats, a cell with 1.8 times the atoms changed r²SCAN's binding by 0.025 eV (3%) on average, and by up to 0.08 eV (20%) for a charged dopant in GaAs. In 5, a longer line changed it by 0.016 eV (1%) on average. In 29 random cases, two searches from different seeds, one twice as wide and neither with exchanges of atoms, gave main values within 0.05 eV in 25. For a vacancy and an interstitial in SiC they differed by 0.6 and 0.7 eV (19 and 66%). In 6 cases the energy at some charge differed by over 0.1 eV, so the other charges and the levels are less sure. On 67 bindings in 14 semiconductors, r²SCAN in VASP differed by 0.024 eV (2%) on average, and at most by 0.18 eV (43%), for Cu in InP. That leaves out five in which VASP ended in another spin state, and those in which it gave no value. In 58 tests of r²SCAN, PBEsol and RPBE on small cells, these settings gave forces within 0.5% of those at 600 eV with the default cores.", "doubts": ["Some of these results are doubtful; see the notes after them."], "charge": {"at_the_core": -1, "in_the_perfect_crystal": -1}, "binding_energy_eV": {"r²SCAN": 0.82, "HSE06": 0.95, "dielectric-dependent r²SCAN hybrid": 0.8}, "agreement": "All find attraction. They span 0.15 eV, or 18% of their mean size.", "by_charge": {"+2": {"r²SCAN at the core": "leaves holes in a band", "r²SCAN in the perfect crystal": "leaves holes in a band"}, "0": {"r²SCAN at the core": "4 Ge at 2.38–2.45 Å, 2.0 μB", "r²SCAN in the perfect crystal": "4 Ge at 2.41–2.42 Å, 4.0 μB", "binding_eV": {"r²SCAN": 0.87, "HSE06": 1.05}}, "−1": {"r²SCAN at the core": "4 Ge at 2.38–2.44 Å, 3.0 μB", "r²SCAN in the perfect crystal": "4 Ge at 2.41 Å, 5.0 μB", "binding_eV": {"r²SCAN": 0.82, "HSE06": 0.95}}, "−2": {"r²SCAN at the core": "5 Ge at 2.24–2.68 Å, 2.0 μB, but not stable while the clean core is neutral, so the core itself may hold these carriers", "r²SCAN in the perfect crystal": "4 Ge at 2.37–2.38 Å, 4.0 μB, and metastable, as freeing carriers to a band gains 0.13 eV"}}, "charge_levels": {"about": "Transitions between the charges that count, in eV above the perfect crystal's valence edge, so with no shallow, hydrogen-like ones. HSE06 has only the charges that r²SCAN makes stable, or nearly so, in or near its gap, at the core or in the crystal. The core's are given only within the window in which the clean core stays neutral, as judged by the clean array's bands and by opening a bond to trap two carriers.", "r²SCAN": {"crystal's_gap": 0.34, "in_the_perfect_crystal": {"0/−1": 0.04}, "window": [0.02, 0.25], "at_the_core": {"0/−1": 0.09}, "binding_eV_with_the_Fermi_level_at_the_window's_ends": [0.87, 0.82]}, "HSE06": {"crystal's_gap": 0.77, "in_the_perfect_crystal": {"0/−1": 0.05, "−1/−2": 0.5}, "window": [0.04, 0.61], "at_the_core": {"0/−1": 0.16}, "binding_eV_with_the_Fermi_level_at_the_window's_ends": [1.05, 0.84]}}, "by_place": {"about": "r²SCAN's binding at each unlike place that it relaxed, with the charge 0 there and in the perfect crystal. It leaves out 4 where the defect didn't hold that charge or the other dislocation changed, which may be lower.", "columns": ["x from the core's middle (Å)", "y", "the clean site's volume (% over the crystal's)", "nearest atoms", "binding (eV)"], "rows": [[1.1, -0.7, -0.6, "4 Ge at 2.38–2.45 Å, with 2 μB, for 4 in the crystal", 0.87], [-0.7, -0.7, 0.8, "4 Ge at 2.37–2.46 Å, with 2 μB, for 4 in the crystal", 0.83], [-0.4, -4.0, -6.1, "4 Ge at 2.36–2.39 Å", 0.03]]}, "structures_in_r²SCAN": {"about": "Of the main states. Atoms are given in Å from the guest, with z along the line, and at the core y normal to {111}. The crystal's nearest neighbours are 2.46 Å apart. A Löwdin charge depends on its basis, and suits only a comparison of the two places.", "clean_core": {"period_ang": 4.02, "in_8.03_ang_of_line": {"rings_of_3_4_5_or_7_atoms": {"5": 2, "7": 6}, "atoms_without_their_four_usual_neighbours": {}}, "shortest_and_longest_bonds_ang": {"Ge–Ge": [2.4, 2.56]}, "least_and_greatest_bond_angle_deg": [96, 134]}, "at_the_core": {"ang_from_the_core's_middle": 1.3, "side": "the extra half-plane's (compressed)", "clean_site's_Voronoi_volume_percent_over_the_crystal's": -0.6, "clean_site's_neighbours": {"Ge": 4}, "electron's_potential_energy_at_the_clean_site_over_the_far_atoms'_eV": 0.05, "nearest_atoms": "4 Ge at 2.38–2.44 Å", "ang_off_its_site": 0.31, "host_atoms_that_moved_over_0.3_bonds": 0, "Lowdin_charge_e": 0.82, "moment_added_to_the_cell_muB": 3.0, "guest's_Hirshfeld_moment_muB": 2.79, "charge_correction_eV": 0.04, "atoms": ["Fe 0.00 0.00 0.00", "Ge 1.01 0.89 1.96", "Ge 0.71 -2.27 -0.40", "Ge -2.02 -0.05 1.35", "Ge 1.38 0.87 -1.82", "Ge -2.99 0.88 -0.74", "Ge -2.03 -0.08 -2.88", "Ge -1.47 -3.30 -0.51", "Ge -2.54 -2.44 1.49", "Ge 0.35 -0.05 -3.82", "Ge 0.87 3.37 1.70", "Ge 3.52 0.13 1.80", "Ge 1.78 -3.18 1.62", "Ge 0.95 3.31 -2.32", "Ge -0.34 4.14 -0.36", "Ge 0.24 -0.03 4.17", "Ge 3.72 0.16 -2.20", "Ge -2.55 -2.45 -2.53", "Ge -2.76 3.36 -0.50", "Ge 1.83 -3.27 -2.32"]}, "in_the_perfect_crystal": {"nearest_atoms": "4 Ge at 2.41 Å", "ang_off_its_site": 0.01, "host_atoms_that_moved_over_0.3_bonds": 0, "Lowdin_charge_e": 1.01, "moment_added_to_the_cell_muB": 5.0, "guest's_Hirshfeld_moment_muB": 3.52, "charge_correction_eV": 0.04, "atoms": ["Fe 0.00 0.00 0.00", "Ge 1.14 -0.80 1.97", "Ge 1.14 -0.80 -1.96", "Ge -2.27 -0.80 0.00", "Ge 0.00 2.41 0.00", "Ge 0.02 -0.01 -4.00", "Ge 0.02 -0.01 4.00", "Ge -3.48 -0.01 -1.99", "Ge -1.14 3.28 -1.99", "Ge -2.33 -3.26 0.00", "Ge -3.48 -0.01 1.99", "Ge 1.17 -3.26 -2.02", "Ge 1.17 -3.26 2.02", "Ge -1.14 3.29 1.99", "Ge 3.47 -0.01 -2.02", "Ge 3.46 -0.01 2.02", "Ge 2.30 3.29 0.00"]}}, "notes_on_the_results": {"doubts": ["With the guest replaced by Ge again, the dislocation relaxed up to 0.39 eV below the clean cell in r²SCAN. In every method such a fall is taken off the binding of each state whose core has changed in that way, which the main one's hasn't. A state that is only about halfway there is unsure by the whole fall, and a level includes any difference between its two charges' falls.", "Our DFT code warned of gap_may_close in HSE06 and the dielectric-dependent r²SCAN hybrid."]}, "run_times": ["r²SCAN relaxation of the host alone in the dipole's cell, with a search for lower electronic states, in our DFT code (576 atoms): 386 s on 32 vCPUs (AMD EPYC).", "a search of a defect's sites and shapes, with the learned potential PET-OMat, 2 runs (576 atoms): 173 to 222 s each on 16 vCPUs (AMD EPYC, Intel Xeon).", "r²SCAN relaxation of the defect in the dipole's cell, with a search for lower electronic states, in our DFT code, 17 runs (576 atoms): 62 to 99 s each on one H100.", "relaxations with a learned potential, and not DFT, 8 runs (576 atoms): 6 to 11 s each on one shared H100.", "r²SCAN relaxation of the host after the guest has left, in the dipole's cell, with a search for lower electronic states, in our DFT code, 3 runs (576 atoms): 29 to 32 s each on one H100.", "HSE06 single point of the defect in the dipole's cell, with a search for lower electronic states, in our DFT code, 3 runs (576 atoms): 194 to 326 s each on one H100.", "HSE06 single point of the host alone in the dipole's cell, with a search for lower electronic states, in our DFT code (576 atoms): 48 s on one H200.", "HSE06 single point of the host after the guest has left, in the dipole's cell, with a search for lower electronic states, in our DFT code (576 atoms): 49 s on one H100.", "r²SCAN relaxation of carriers that the clean core traps, in the dipole's cell, with a search for lower electronic states, in our DFT code, 2 runs (576 atoms): 402 to 1,248 s each on 32 vCPUs (AMD EPYC).", "dielectric-dependent r²SCAN hybrid single point of the defect in the dipole's cell, with a search for lower electronic states, in our DFT code (576 atoms): 191 s on one H100.", "dielectric-dependent r²SCAN hybrid single point of the host alone in the dipole's cell, with a search for lower electronic states, in our DFT code (576 atoms): 57 s on one H200.", "r²SCAN relaxation of the host alone in the perfect supercell, with a search for lower electronic states, in our DFT code (576 atoms): 359 s on 32 vCPUs (AMD EPYC).", "r²SCAN relaxation of the defect in the perfect supercell, with a search for lower electronic states, in our DFT code, 5 runs (576 atoms): 58 to 198 s each on one H100.", "HSE06 single point of the defect in the perfect supercell, with a search for lower electronic states, in our DFT code, 3 runs (576 atoms): 164 to 348 s each on one H100.", "HSE06 single point of the host alone in the perfect supercell, with a search for lower electronic states, in our DFT code (576 atoms): 46 s on one H200.", "dielectric-dependent r²SCAN hybrid single point of the defect in the perfect supercell, with a search for lower electronic states, in our DFT code (576 atoms): 175 s on one H100.", "dielectric-dependent r²SCAN hybrid single point of the host alone in the perfect supercell, with a search for lower electronic states, in our DFT code (576 atoms): 62 s on one H200."]}